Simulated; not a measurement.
{"formula": "InAlSb2", "space_group": "P-4m2", "property": "point defect", "of": {"defect": "Si on Al's site"}, "method": {"name": "DD-RSH-CAM supercell at one k-point, with the atoms held where r²SCAN+rVV10 left them after a search in PBEsol, and corrected for its size", "program": "Our DFT code for the hybrid's energies, with VASP 6.6.1 for the search and the defect's orbitals, our DFT code for the band gap and the permittivities, and pydefect 0.10.1 for the correction", "known_error": "Seventeen donors' levels were 0.19 eV from measured ones on average, but the six deeper than 0.1 eV were 0.4 off and the worst 1.7. Those checks against measurement, and any on this hybrid's levels in the notes, took its energies from VASP, and weren't repeated with our DFT code's, which are used here."}, "notes": ["Charges from +1 to −1 were calculated, in a supercell of 48 atoms whose images lie 11.8 Å apart. There, at one mean-value k-point, away from Γ, VASP relaxed ten defect structures with PBEsol, and then, with r²SCAN+rVV10, the best at each charge that the defect held. A relaxation stops, often at its first step in the second functional, once it is predicted to gain under 4 meV more in the first or 8 meV in the second, and that gain is counted. One that runs out of steps may have up to 50 meV left. The size correction (after Kumagai and Oba) uses a static permittivity of 13.5 to 13.8 by axis.", "Only the nearest neighbours are listed, so longer bonds may be left out.", "The remaining notes are on the crystal's structure and ground state.", "Without spin–orbit coupling, a narrow gap in r²SCAN+rVV10 of a compound of Sb, Te, Hg or Tl can be too wide as well as too narrow.", "With spin–orbit coupling a gap in r²SCAN+rVV10 is usually too narrow, so it needn't be nearer the real one than the gap without."], "values": {"host_band_gap_eV": 1.34, "stable_charges": [1, 0], "transition_levels": [{"charges": "+1/0", "above_valence_band_eV": 1.13, "below_conduction_band_eV": 0.22}]}, "structure": {"cell": {"a": 4.476, "c": 6.34}, "sites": [["In", "1a", 0, 0, 0], ["Al", "1c", 0.5, 0.5, 0.5], ["Sb", "2g", 0, 0.5, 0.2669]], "relaxed_in": "r²SCAN+rVV10", "starting_structure": "a calculated one from the Materials Project"}, "ground_state": {"method": "r²SCAN+rVV10", "program": "our DFT code", "energy_above_hull_meV_per_atom": 8, "magnetic_order": "none"}, "notes_on_the_results": {"notes": ["VASP then ran DD-RSH-CAM on three of the defect's structures and on the perfect cell, with the atoms held. Those are the states that were stable in r²SCAN or might become so, and the hybrid hasn't tested any other charge. The valence-band top is the perfect cell's highest level, moved by r²SCAN's step from its k-point to the true top, and the gap of 1.3 eV is DD-RSH-CAM's by our DFT code. These values leave out spin–orbit coupling, which narrows the ground state's gap by 0.22 eV. DD-RSH-CAM's share of exact exchange falls from 100% at short range to 8% at long range, which is the inverse of the crystal's electronic permittivity, and is half way between at 0.4 Å. Our DFT code then ran each of VASP's DD-RSH-CAM supercells again, with its own PAW files, starting from VASP's spins, and sought no other spin. The hybrid's energies and forces, the potentials for its size corrections and the perfect cell's levels are all our DFT code's. VASP's runs give only the shapes and heights of the defect's orbitals, which decide whether a state counts, and the atoms' shares of the spin.", "As the Fermi level rises through the gap, the defect's charge goes from +1 to 0. (+1/0) lies 1.13 eV above the valence-band top and 0.22 eV below the conduction-band bottom. No negative state was found to be stable in the gap (though the crossing (0/−1) lies only 0.04 eV inside the conduction band).", "Counting from the valence-band top, the study from r²SCAN+rVV10's energies, in HSE06's gap of 1.3 eV, has (+1/0) at 1.05 eV. That puts (+1/0) 0.21 eV below HSE06's conduction-band bottom.", "At a charge of +1, it has 4 Sb at 2.63 Å, where Al had 4 Sb at 2.68 Å. At a charge of 0, with one unpaired electron and 53% of the atoms' spin on one Si and two Sb, it has 4 Sb at 2.66 Å, where Al had 4 Sb at 2.68 Å.", "The remaining notes are on the crystal's structure and ground state.", "The crystal lies 8 meV per atom above another structure of this formula, one from Alexandria in space group I-42d."]}, "run_times": {"this_property": ["Our DFT code, r²SCAN DFPT permittivity and Born charges with their ground state (4 atoms, 245 k-points, further k-points of its own for the field's response): 38 s on 4 vCPUs (Intel Xeon).", "Our DFT code, RPA@r²SCAN dielectric matrix at one q-point with its ground state (4 atoms, 4 k-points, 1,140 empty bands, 150 eV screening cutoff): 11 s on 16 vCPUs (AMD EPYC).", "Our DFT code, DD-RSH-CAM single point (4 atoms, 108 k-points): 45 s on 16 vCPUs (Intel Xeon).", "Our DFT code, DD-RSH-CAM's screened stand-in single point with band energies (4 atoms, 108 k-points, bands at 2 k-points): 31 s on 16 vCPUs (Intel Xeon).", "Our DFT code, r²SCAN single point, 2 runs (4 atoms): 3 s (294 k-points) and 6 s (72 k-points) on 4 vCPUs.", "Our DFT code, r²SCAN single point with band energies, 3 runs (4 atoms): from 4 s (245 k-points, bands at 4 k-points) to 13 s (72 k-points, bands at 66 k-points) on 4 vCPUs (Intel Xeon), summing to 27 s.", "Our DFT code, HSE06 single point with band energies (4 atoms, 108 k-points, bands at 2 k-points): 17 s on 16 vCPUs (AMD EPYC).", "Our DFT code, r²SCAN DFPT Γ-point phonons, permittivity and Born charges with their ground state (4 atoms, 245 k-points, further k-points of its own for the field's response): 78 s on 4 vCPUs (Intel Xeon Platinum 8488C).", "pydefect, finite-size charge corrections, 13 runs: 2 to 4 s each on 4 vCPUs, summing to 30 s.", "Our DFT code, DD-RSH-CAM single point of a supercell, 4 runs (48 atoms, 1 k-point): from 2.4 min to 8.4 min (spin-polarised) on 4 vCPUs (Intel Xeon), summing to 20 min.", "Its runs, timed or not, include those on the perfect crystal, and the semilocal search for the defect's structures."]}}